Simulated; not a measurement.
{"formula": "Nd2Si2O7", "space_group": "P2_1/c", "property": "band gap under pressure", "method": {"name": "r²SCAN, from cells of slightly less and more volume with the shape and atoms relaxed, at 0 K", "program": "our DFT code", "known_error": "In our tests of r²SCAN on nine mostly stiff crystals without moments, the gap's dE/d ln V was on average 1.0 eV from the measured one and its dE/dP 7 meV per GPa, though a soft crystal's error per GPa can be many times that; none of those tests used our PAW files with 4f in the core."}, "notes": ["With 4f held in the core, the band edges are those of the other electrons, and the real crystal may have a 4f level between them.", "The remaining notes are on the crystal's structure and ground state.", "The measured crystal that matches it was made under high pressure, and may be only metastable at normal pressure.", "Nd is calculated as trivalent, with its 4f electrons held in the core, so their moment and levels are left out. Its PAW file is pslibrary's, regenerated with an added f projector that was set by agreement with VASP.", "The gap in r²SCAN is usually too narrow, but the 4f levels that are left out, above all Pr's and Tb's, can really lie inside a wide gap, and make the real one narrower still."], "structure": {"cell": {"a": 6.681, "b": 6.738, "c": 12.8, "beta": 108.46}, "sites": [["Nd", "4e", 0.0306, 0.1061, 0.3606], ["Nd", "4e", 0.3613, 0.1854, 0.1576], ["Si", "4e", 0.2055, 0.5745, 0.393], ["Si", "4e", 0.3948, 0.6743, 0.0852], ["O", "4e", 0.0022, 0.7178, 0.3358], ["O", "4e", 0.1619, 0.1071, 0.9634], ["O", "4e", 0.2231, 0.007, 0.5494], ["O", "4e", 0.2892, 0.504, 0.2928], ["O", "4e", 0.3034, 0.6738, 0.657], ["O", "4e", 0.3811, 0.0828, 0.3438], ["O", "4e", 0.4011, 0.7139, 0.4711]], "relaxed_in": "r²SCAN", "starting_structure": "a measured one from the Crystallography Open Database"}, "values": {"gap_slope_with_pressure_meV_per_GPa": 22.0, "gap_slope_with_log_volume_eV": -2.35, "least_direct_gap_slope_with_log_volume_eV": -2.35, "hydrostatic_bulk_modulus_GPa": 107}, "ground_state": {"method": "r²SCAN", "program": "our DFT code", "energy_above_hull_meV_per_atom": 0, "band_gap_eV": 5.23, "magnetic_order_without_4f_moments": "none"}, "notes_on_the_results": {"notes": ["With 2% less and more volume (steps of 0.02 in ln V), and the shape and atoms relaxed, the pressure changes by +2.28 and −2.00 GPa, which is a bulk modulus of 107 GPa. Each 1% of volume changes a by 0.30%, b by 0.41% and c by 0.42%, and the angles too.", "The r²SCAN gap changes by +47 meV when squeezed and by −47 meV when stretched, so dE/d ln V is −2.35 eV and dE/dP is 22.0 meV per GPa.", "The gap stays direct, so the least direct gap has nearly the same slope."]}, "run_times": {"this_property": ["Our DFT code, r²SCAN relaxation in a fixed cell, 7 runs (44 atoms, 72 k-points): from 34 s to 3.3 min (both of those: 5 steps) on 16 vCPUs, summing to 11 min.", "Our DFT code, r²SCAN single point with band energies, 3 runs (44 atoms, 24 k-points, bands at 38 k-points): 28 to 29 s each on 16 vCPUs (Intel Xeon), summing to 86 s.", "Together these used 3.2 vCPU-hours."]}}